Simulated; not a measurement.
{"material": "amorphous Zr₀.₈Hf₀.₂O₂ on monolayer MoTe₂", "family": "amorphous insulators on monolayer channels", "design": {"channel": "MoTe2", "host": "Zr", "guest": "Hf", "share": 0.2, "nitrogen": 0}, "what": "one periodic stack of amorphous Zr₀.₈Hf₀.₂O₂ and monolayer MoTe₂, with two interfaces", "formula": "Hf9Mo12Zr36H8O94Te24", "method": "A stack is periodic, with one perfect trigonal prismatic sheet of 12 formula units between the two faces of a film of the insulator. The film was melted and quenched alone by the learned potential PET-MAD, with every mass set to 25 u, and four hydrogens on each face, which extra anions balance (two H₂O in an oxide). Restraints kept it within 21 Å, the anions apart, and each hydrogen on an anion near its face. That potential, with D3's dispersion, laid the sheet on the film and set the stack's height. Then r²SCAN+rVV10 relaxed its atoms for up to about eight steps at Γ, and r²SCAN at one other k-point lined up the sheet and the film's middle by the potentials at their atoms. The insulator's edges are medians over 6 cells of the glass alone, which PET-MAD quenched and r²SCAN relaxed. They are from PBE0 with 1/ε∞ of exact exchange, in one snapshot of PET-MAD's zero-point and 300 K vibrations. The sheet is cut from the 2H crystal, as r²SCAN+rVV10 relaxes that. Its edges are the free sheet's in HSE06, each moved as spin–orbit coupling moves r²SCAN's. The code is our DFT code, but for the crystal, the spin–orbit shifts and the glass's ε∞, which are VASP's.", "check_against_measurements": {"summary": "This method failed its check, against 20 barriers for holes by photoemission on MoS₂ and WS₂ of one or more layers. A change of insulator was 1.31 eV off (root mean square), where 0.5 was allowed and predicting no change gives 1.28. The values were 1.0 eV off, and the worst, one each of TiO₂ and ZnO, 2.5 eV. Three changes of channel on silica were 0.95 eV off, against 0.57. Six conduction edges by internal photoemission were from 0.4 eV too low to 1.4 eV too high. These figures are from before hydrogen was tethered to the anions in the melt. The channel's gap, which the barrier for electrons subtracts, is unchecked, as are the density, the permittivity and the bonds.", "properties": {}}, "caveats": ["The barriers rest on the dipoles of the film's faces, which the potential and the assumed amount of hydrogen set, and the standard errors leave that out. The potential feels no long-range field, and nothing keeps a film unpolarised. So a stack's barriers are for the film's middle, between faces whose own can differ by 2 eV. An insulator that is grown on a sheet may meet it quite differently, and its screening of the sheet's gap isn't included.", "A stack has a gap if r²SCAN gives it over 0.3 eV at its one k-point. The others are averaged in, and the mean is unsound if they are the majority.", "By our own rule, a cell is partly crystallised if its cations' strongest Bragg peak is over half a perfect crystal's. Glassy ones have 0.15 to 0.4 of it, and some lie between.", "The hybrid's gaps of these glasses can miss those of real films by about 2 eV either way. Silica's is 9.9 eV against a measured 8.9 (Afanas'ev and Stesmans, 2000).", "The quick quench leaves defects in some films, such as molecules of water, or silicon with under four anions."], "this_stack": {"electron_barrier_ev": 1.401, "hole_barrier_ev": 2.752, "r2scan_gap_at_one_k_point_ev": 1.498}, "mean_of_all_stacks": {"electron_barrier_ev": 1.319, "hole_barrier_ev": 2.832, "percent_with_a_gap": 100.0}, "partly_crystallised": false, "strongest_bragg_peak_of_the_cations": 0.211, "closest_pair_across_without_hydrogen": {"atoms": "Te–O", "angstrom": 2.87}, "hydrogens_on_no_anion": 0, "quench_ps": 13.8, "structure_from_learned_potential": {"lattice_angstrom": [[12.271, 0.0, 0.0], [-6.135, 10.627, 0.0], [0.0, 0.0, 24.525]], "sites_fractional": [["Mo", 0.1774, 0.6445, 0.0632], ["Te", 0.8398, 0.3094, 0.9916], ["Te", 0.8407, 0.3103, 0.1381], ["Mo", 0.3399, 0.9759, 0.0649], ["Te", 0.0076, 0.6438, 0.9912], ["Te", 0.0125, 0.6449, 0.1359], ["Mo", 0.1722, 0.1425, 0.0664], ["Te", 0.8392, 0.8094, 0.9914], ["Te", 0.8409, 0.8098, 0.1384], ["Mo", 0.3403, 0.4746, 0.0661], ["Te", 0.0065, 0.1419, 0.9916], ["Te", 0.0051, 0.1434, 0.1388], ["Mo", 0.5077, 0.8103, 0.0655], ["Te", 0.175, 0.4745, 0.9915], ["Te", 0.1734, 0.4764, 0.1371], ["Mo", 0.5058, 0.3091, 0.0651], ["Te", 0.1735, 0.9775, 0.9921], ["Te", 0.1734, 0.9759, 0.1387], ["Mo", 0.6742, 0.643, 0.0654], ["Te", 0.3377, 0.3064, 0.9932], ["Te", 0.3404, 0.3088, 0.1393], ["Mo", 0.84, 0.9761, 0.0653], ["Te", 0.5058, 0.641, 0.9938], ["Te", 0.5082, 0.6433, 0.1389], ["Mo", 0.6741, 0.1434, 0.0652], ["Te", 0.3437, 0.8117, 0.991], ["Te", 0.3405, 0.8094, 0.138], ["Mo", 0.8408, 0.4766, 0.0647], ["Te", 0.5071, 0.1428, 0.9919], ["Te", 0.5061, 0.1421, 0.1379], ["Mo", 0.0075, 0.8109, 0.0647], ["Te", 0.6726, 0.4761, 0.9916], ["Te", 0.6729, 0.4744, 0.1373], ["Mo", 0.0062, 0.309, 0.0646], ["Te", 0.6737, 0.9764, 0.9921], ["Te", 0.674, 0.977, 0.1386], ["Zr", 0.0679, 0.7806, 0.4961], ["O", 0.5799, 0.3291, 0.6302], ["O", 0.1363, 0.8799, 0.5688], ["O", 0.1009, 0.2562, 0.7108], ["O", 0.8424, 0.9729, 0.5343], ["O", 0.7564, 0.3233, 0.5389], ["O", 0.677, 0.2763, 0.2594], ["Zr", 0.7116, 0.8956, 0.4737], ["O", 0.4337, 0.4409, 0.8836], ["O", 0.1428, 0.2886, 0.8195], ["Hf", 0.9207, 0.103, 0.3725], ["O", 0.3391, 0.7956, 0.5474], ["Zr", 0.7357, 0.2419, 0.3397], ["O", 0.3613, 0.2518, 0.4001], ["O", 0.9303, 0.1595, 0.4535], ["O", 0.8494, 0.6179, 0.3282], ["O", 0.8183, 0.3383, 0.4166], ["O", 0.6269, 0.6967, 0.503], ["O", 0.2653, 0.5394, 0.4305], ["O", 0.3303, 0.7985, 0.3583], ["O", 0.2259, 0.5974, 0.6045], ["O", 0.0717, 0.0602, 0.576], ["Hf", 0.2781, 0.1039, 0.7388], ["O", 0.5199, 0.8258, 0.4652], ["Zr", 0.7052, 0.46, 0.281], ["O", 0.7289, 0.5421, 0.4212], ["O", 0.9997, 0.8943, 0.6566], ["Zr", 0.9033, 0.8592, 0.5841], ["O", 0.9094, 0.5847, 0.4818], ["O", 0.9318, 0.831, 0.502], ["O", 0.0766, 0.0356, 0.748], ["Zr", 0.4306, 0.7067, 0.606], ["O", 0.7381, 0.6481, 0.8384], ["O", 0.7351, 0.7355, 0.6276], ["Zr", 0.8484, 0.2647, 0.4861], ["Zr", 0.5022, 0.0189, 0.6673], ["O", 0.7734, 0.7903, 0.4277], ["O", 0.6637, 0.1875, 0.7025], ["O", 0.181, 0.7174, 0.4564], ["O", 0.4345, 0.4447, 0.4748], ["O", 0.6938, 0.0659, 0.5058], ["O", 0.8233, 0.7712, 0.7431], ["O", 0.327, 0.9774, 0.6325], ["O", 0.8436, 0.6629, 0.566], ["O", 0.2682, 0.4722, 0.6813], ["O", 0.5925, 0.3963, 0.793], ["Zr", 0.1841, 0.8263, 0.3816], ["O", 0.9083, 0.2046, 0.655], ["Zr", 0.3641, 0.0906, 0.435], ["O", 0.4644, 0.9939, 0.4417], ["Zr", 0.6759, 0.5472, 0.614], ["Hf", 0.992, 0.1192, 0.7974], ["Zr", 0.4403, 0.4937, 0.6926], ["O", 0.4465, 0.1191, 0.7183], ["O", 0.1944, 0.2833, 0.4832], ["O", 0.4652, 0.4933, 0.6083], ["Zr", 0.7528, 0.0492, 0.5905], ["O", 0.521, 0.6903, 0.6739], ["Zr", 0.944, 0.5247, 0.6972], ["O", 0.0549, 0.4529, 0.7222], ["Zr", 0.1934, 0.5966, 0.5099], ["O", 0.0825, 0.6588, 0.5547], ["Zr", 0.8956, 0.5068, 0.5618], ["Zr", 0.0349, 0.1695, 0.5246], ["O", 0.0138, 0.4374, 0.506], ["O", 0.8207, 0.5191, 0.637], ["O", 0.8693, 0.0198, 0.7301], ["Zr", 0.4651, 0.6248, 0.4515], ["O", 0.8559, 0.5475, 0.2302], ["Zr", 0.0269, 0.8256, 0.7262], ["Zr", 0.1836, 0.4132, 0.7613], ["O", 0.3062, 0.0053, 0.3644], ["O", 0.2193, 0.1246, 0.661], ["O", 0.6399, 0.818, 0.7692], ["Zr", 0.746, 0.814, 0.8284], ["Zr", 0.0273, 0.0834, 0.6716], ["O", 0.3908, 0.8194, 0.6557], ["O", 0.1972, 0.9415, 0.4562], ["O", 0.4117, 0.316, 0.7207], ["Zr", 0.2634, 0.3479, 0.4015], ["O", 0.4091, 0.6788, 0.2765], ["Hf", 0.421, 0.3595, 0.8117], ["O", 0.8701, 0.4341, 0.3195], ["O", 0.7764, 0.425, 0.7357], ["O", 0.6267, 0.7892, 0.8893], ["O", 0.5631, 0.4889, 0.27], ["O", 0.9407, 0.9634, 0.3429], ["Zr", 0.492, 0.9592, 0.5223], ["O", 0.8478, 0.9707, 0.6318], ["Hf", 0.5881, 0.3099, 0.7124], ["O", 0.3609, 0.5839, 0.5288], ["Zr", 0.5614, 0.2655, 0.5505], ["O", 0.2655, 0.6222, 0.7887], ["O", 0.1033, 0.7943, 0.2975], ["Zr", 0.9975, 0.5954, 0.2805], ["O", 0.9452, 0.6479, 0.76], ["Hf", 0.5492, 0.3904, 0.4142], ["O", 0.4727, 0.7092, 0.3743], ["O", 0.5384, 0.2578, 0.4653], ["Zr", 0.0935, 0.3902, 0.6419], ["O", 0.2029, 0.9175, 0.7483], ["O", 0.3698, 0.2491, 0.5588], ["Zr", 0.5205, 0.9094, 0.3844], ["Zr", 0.5153, 0.6018, 0.3119], ["O", 0.8592, 0.1879, 0.3259], ["O", 0.077, 0.7124, 0.673], ["Zr", 0.7666, 0.6535, 0.487], ["O", 0.6304, 0.5284, 0.7003], ["Zr", 0.8486, 0.7839, 0.3578], ["O", 0.9016, 0.9768, 0.8468], ["O", 0.4057, 0.0726, 0.5305], ["O", 0.3118, 0.178, 0.8127], ["O", 0.3021, 0.4673, 0.3336], ["O", 0.9095, 0.2095, 0.556], ["O", 0.9903, 0.7498, 0.4061], ["Hf", 0.896, 0.5411, 0.3973], ["Hf", 0.3391, 0.3933, 0.5454], ["Zr", 0.2668, 0.6093, 0.3478], ["O", 0.1598, 0.3193, 0.583], ["O", 0.6604, 0.9823, 0.6755], ["O", 0.3768, 0.4832, 0.7741], ["Zr", 0.2533, 0.0666, 0.5887], ["O", 0.9763, 0.4527, 0.6226], ["O", 0.7193, 0.9718, 0.3995], ["O", 0.5839, 0.0889, 0.5937], ["O", 0.5893, 0.0687, 0.3425], ["O", 0.694, 0.7317, 0.3142], ["Zr", 0.7533, 0.5769, 0.7698], ["Hf", 0.7991, 0.1453, 0.7192], ["O", 0.0795, 0.6105, 0.362], ["O", 0.1478, 0.5599, 0.2714], ["Zr", 0.7132, 0.8341, 0.695], ["O", 0.5059, 0.524, 0.3866], ["O", 0.6273, 0.3503, 0.3517], ["O", 0.5834, 0.8702, 0.5728], ["O", 0.8853, 0.1996, 0.7897], ["O", 0.1043, 0.2276, 0.3723], ["Zr", 0.2164, 0.7804, 0.6159], ["O", 0.6457, 0.4675, 0.5367], ["H", 0.3759, 0.6673, 0.2402], ["H", 0.5926, 0.2086, 0.2523], ["H", 0.1381, 0.8664, 0.2738], ["H", 0.1633, 0.5147, 0.2431], ["H", 0.5533, 0.7064, 0.8893], ["H", 0.3563, 0.6685, 0.7848], ["H", 0.235, 0.6755, 0.7748], ["H", 0.3639, 0.4509, 0.8944]]}, "structure_after_r2scan": {"lattice_angstrom": [[12.271, 0.0, 0.0], [-6.135, 10.627, 0.0], [0.0, 0.0, 24.525]], "sites_fractional": [["Mo", 0.1926, 0.6071, 0.0681], ["Te", 0.8503, 0.2729, 0.9964], ["Te", 0.8523, 0.2737, 0.1459], ["Mo", 0.3462, 0.9344, 0.0696], ["Te", 0.0176, 0.6056, 0.9984], ["Te", 0.0254, 0.6076, 0.1398], ["Mo", 0.1855, 0.1054, 0.0711], ["Te", 0.8501, 0.7733, 0.9958], ["Te", 0.8507, 0.7732, 0.145], ["Mo", 0.3477, 0.4329, 0.0704], ["Te", 0.0164, 0.1054, 0.9983], ["Te", 0.0161, 0.1061, 0.1431], ["Mo", 0.5185, 0.7785, 0.0699], ["Te", 0.1848, 0.4364, 0.9955], ["Te", 0.1852, 0.4393, 0.143], ["Mo", 0.5123, 0.2715, 0.0696], ["Te", 0.1823, 0.9392, 0.9963], ["Te", 0.1832, 0.9383, 0.1443], ["Mo", 0.688, 0.608, 0.0706], ["Te", 0.347, 0.2677, 0.996], ["Te", 0.3494, 0.2707, 0.1453], ["Mo", 0.8475, 0.9362, 0.0707], ["Te", 0.5167, 0.6054, 0.9997], ["Te", 0.5169, 0.6072, 0.142], ["Mo", 0.6888, 0.1081, 0.0714], ["Te", 0.3539, 0.7747, 0.9943], ["Te", 0.3511, 0.7728, 0.1432], ["Mo", 0.8485, 0.4352, 0.0712], ["Te", 0.5177, 0.1046, 0.998], ["Te", 0.5146, 0.1036, 0.1418], ["Mo", 0.0161, 0.7757, 0.0704], ["Te", 0.6832, 0.4385, 0.997], ["Te", 0.6788, 0.4359, 0.1417], ["Mo", 0.0159, 0.2751, 0.0703], ["Te", 0.6863, 0.9431, 0.9966], ["Te", 0.6844, 0.9399, 0.1451], ["Zr", 0.0655, 0.7914, 0.4943], ["O", 0.5771, 0.3383, 0.6281], ["O", 0.1336, 0.8895, 0.5675], ["O", 0.0999, 0.2669, 0.7082], ["O", 0.8395, 0.9826, 0.5327], ["O", 0.7537, 0.3349, 0.5362], ["O", 0.6793, 0.2843, 0.2571], ["Zr", 0.7102, 0.9047, 0.4718], ["O", 0.4253, 0.4334, 0.8853], ["O", 0.1383, 0.2936, 0.8169], ["Hf", 0.9172, 0.1111, 0.3709], ["O", 0.3355, 0.8043, 0.5456], ["Zr", 0.7352, 0.252, 0.337], ["O", 0.3599, 0.2622, 0.3971], ["O", 0.926, 0.1684, 0.4519], ["O", 0.8458, 0.6241, 0.3279], ["O", 0.818, 0.3489, 0.414], ["O", 0.6248, 0.7067, 0.5009], ["O", 0.2623, 0.5522, 0.4303], ["O", 0.328, 0.8078, 0.3569], ["O", 0.2224, 0.6062, 0.6038], ["O", 0.0686, 0.0695, 0.5744], ["Hf", 0.2749, 0.1136, 0.7369], ["O", 0.5187, 0.8369, 0.4637], ["Zr", 0.7056, 0.4684, 0.2767], ["O", 0.7273, 0.5484, 0.4209], ["O", 0.9958, 0.9035, 0.6553], ["Zr", 0.8999, 0.8682, 0.5829], ["O", 0.9081, 0.5958, 0.48], ["O", 0.9291, 0.8407, 0.501], ["O", 0.0732, 0.0452, 0.7463], ["Zr", 0.4276, 0.7155, 0.6046], ["O", 0.7275, 0.6534, 0.8364], ["O", 0.732, 0.7446, 0.6258], ["Zr", 0.8453, 0.2747, 0.4842], ["Zr", 0.4997, 0.0292, 0.6656], ["O", 0.7733, 0.7999, 0.4259], ["O", 0.6609, 0.1978, 0.7004], ["O", 0.1782, 0.7279, 0.4547], ["O", 0.4256, 0.452, 0.4723], ["O", 0.691, 0.0752, 0.5041], ["O", 0.8161, 0.7798, 0.7416], ["O", 0.3253, 0.9884, 0.6307], ["O", 0.8407, 0.6713, 0.5643], ["O", 0.266, 0.4832, 0.6807], ["O", 0.5886, 0.404, 0.7907], ["Zr", 0.1812, 0.8355, 0.3801], ["O", 0.9061, 0.215, 0.6535], ["Zr", 0.3625, 0.1008, 0.4331], ["O", 0.4622, 0.0037, 0.4404], ["Zr", 0.6724, 0.5571, 0.6123], ["Hf", 0.9857, 0.1248, 0.796], ["Zr", 0.4369, 0.5027, 0.692], ["O", 0.4438, 0.1288, 0.7168], ["O", 0.1897, 0.2904, 0.4823], ["O", 0.461, 0.5019, 0.6071], ["Zr", 0.7493, 0.0587, 0.5889], ["O", 0.5187, 0.6994, 0.6724], ["Zr", 0.9411, 0.5351, 0.6954], ["O", 0.0519, 0.4628, 0.7204], ["Zr", 0.1912, 0.6071, 0.5077], ["O", 0.0801, 0.6686, 0.553], ["Zr", 0.8935, 0.5172, 0.56], ["Zr", 0.0304, 0.1784, 0.5234], ["O", 0.0112, 0.4464, 0.5042], ["O", 0.8169, 0.5282, 0.6353], ["O", 0.8675, 0.0308, 0.7278], ["Zr", 0.4629, 0.6341, 0.4501], ["O", 0.8585, 0.5718, 0.2288], ["Zr", 0.0234, 0.8364, 0.7252], ["Zr", 0.1795, 0.421, 0.7605], ["O", 0.305, 0.0146, 0.3632], ["O", 0.2154, 0.1329, 0.6591], ["O", 0.637, 0.8337, 0.7672], ["Zr", 0.7364, 0.8201, 0.8273], ["Zr", 0.0245, 0.0945, 0.6697], ["O", 0.3879, 0.8291, 0.6535], ["O", 0.1951, 0.9523, 0.4549], ["O", 0.4079, 0.3247, 0.7188], ["Zr", 0.2601, 0.355, 0.4012], ["O", 0.4081, 0.687, 0.2766], ["Hf", 0.4174, 0.3668, 0.8112], ["O", 0.8703, 0.4441, 0.315], ["O", 0.7737, 0.4347, 0.734], ["O", 0.6144, 0.7891, 0.8865], ["O", 0.5623, 0.4968, 0.2717], ["O", 0.9396, 0.9735, 0.3412], ["Zr", 0.4894, 0.9678, 0.5205], ["O", 0.8441, 0.9801, 0.6302], ["Hf", 0.5857, 0.3197, 0.7104], ["O", 0.3589, 0.5939, 0.5283], ["Zr", 0.5584, 0.2761, 0.548], ["O", 0.2546, 0.6241, 0.7931], ["O", 0.1001, 0.8037, 0.2966], ["Zr", 0.999, 0.6053, 0.2772], ["O", 0.9407, 0.6584, 0.7583], ["Hf", 0.5491, 0.4, 0.4097], ["O", 0.4717, 0.7196, 0.3739], ["O", 0.5363, 0.27, 0.4628], ["Zr", 0.0932, 0.404, 0.6402], ["O", 0.2, 0.9273, 0.7458], ["O", 0.367, 0.2597, 0.5573], ["Zr", 0.5181, 0.9186, 0.3829], ["Zr", 0.5166, 0.6129, 0.311], ["O", 0.8584, 0.197, 0.3243], ["O", 0.0736, 0.7229, 0.6711], ["Zr", 0.7642, 0.6622, 0.4851], ["O", 0.6264, 0.5362, 0.6986], ["Zr", 0.8484, 0.7937, 0.3555], ["O", 0.8937, 0.9827, 0.8448], ["O", 0.4048, 0.0843, 0.5285], ["O", 0.3095, 0.1857, 0.8106], ["O", 0.3036, 0.4774, 0.3352], ["O", 0.9055, 0.2194, 0.5545], ["O", 0.9882, 0.7602, 0.4048], ["Hf", 0.8946, 0.5497, 0.3949], ["Hf", 0.3351, 0.4029, 0.544], ["Zr", 0.2653, 0.6189, 0.3464], ["O", 0.1567, 0.3291, 0.5818], ["O", 0.6587, 0.9937, 0.6736], ["O", 0.373, 0.4899, 0.7732], ["Zr", 0.2508, 0.0765, 0.5868], ["O", 0.9727, 0.4627, 0.6211], ["O", 0.7178, 0.9808, 0.398], ["O", 0.5813, 0.0981, 0.5918], ["O", 0.5891, 0.0786, 0.3417], ["O", 0.6944, 0.7441, 0.3122], ["Zr", 0.7484, 0.5851, 0.7683], ["Hf", 0.7968, 0.156, 0.7174], ["O", 0.0774, 0.6203, 0.3606], ["O", 0.148, 0.5661, 0.2714], ["Zr", 0.7098, 0.8447, 0.6937], ["O", 0.514, 0.5415, 0.3868], ["O", 0.6298, 0.3599, 0.3494], ["O", 0.58, 0.8791, 0.5714], ["O", 0.8824, 0.2084, 0.7877], ["O", 0.1008, 0.2356, 0.3722], ["Zr", 0.2136, 0.7905, 0.6145], ["O", 0.6408, 0.478, 0.5351], ["H", 0.3831, 0.691, 0.2397], ["H", 0.6009, 0.2146, 0.2441], ["H", 0.1385, 0.8733, 0.2713], ["H", 0.1672, 0.5227, 0.2433], ["H", 0.5662, 0.7069, 0.9031], ["H", 0.3453, 0.671, 0.7968], ["H", 0.2286, 0.6811, 0.779], ["H", 0.3565, 0.4333, 0.9042]]}, "definitions": "The barrier for holes is the channel's valence edge less the insulator's, and that for electrons is the insulator's conduction edge less the channel's. By our own rule, the glass's valence edge passes over one filled level for every 20 anions, which in oxides usually puts it 0.2 to 0.7 eV under the highest, and with nitrogen can put it further. Its conduction edge passes over up to as many empty levels that are spread over fewer than ten atoms.", "run_times": ["r²SCAN and HSE06 on the channel in our DFT code, 2 runs (3 to 12 atoms): 17 to 235 s each on 16 vCPUs (AMD EPYC, Intel Xeon).", "melt, quench and vibrations of the glass with PET-MAD, 6 runs (105 atoms): 776 to 2,480 s each on 4 vCPUs (AMD EPYC, Intel Xeon).", "r²SCAN relaxation of the glass in our DFT code, 6 runs (105 atoms): 126 to 591 s each on 16 vCPUs (AMD EPYC, Intel Xeon).", "levels of the glass in our DFT code, once with HSE06 and twice with dielectric-dependent PBE0, 6 runs (105 atoms): 230 to 538 s each on 16 vCPUs (AMD EPYC, Intel Xeon).", "melt and quench of the film with PET-MAD, 16 runs (147 atoms): 1,835 to 2,828 s each on 4 vCPUs (AMD EPYC).", "relaxation of the sheet on the film with PET-MAD and D3, 16 runs (183 atoms): 427 to 853 s each on 4 vCPUs (AMD EPYC).", "r²SCAN+rVV10 relaxation of the stack in our DFT code, 16 runs (183 atoms): 110 to 487 s each on 16 vCPUs (AMD EPYC, Intel Xeon)."]}